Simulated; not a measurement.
{"formula": "TeSe2O6", "space_group": "P2_1/c", "property": "orbital make-up of the electronic states", "method": {"name": "r²SCAN, with Löwdin's projections of the states", "program": "our DFT code", "known_error": "In our tests on 61 crystals, our DFT code and VASP agreed within 0.05 eV on a centre and 1 point on a share nine times in ten, but another choice of orbitals often changes a share by 10 to 60% of itself, and typically moves a centre by 0.1 eV, or by 0.3 for an early metal's d and 0.7 for a metal's p."}, "notes": ["Our DFT code projects the states on free atoms' orbitals, made orthogonal by Löwdin's method, and our own script averages over energy, so counts and shares are approximate.", "A shell's centre is the mean energy of the middle 80% of its filled states, over all its element's atoms, and its marks are the means around their 10% and 90% points. Its count includes its share of the bonds, so a formally empty shell has one too.", "What a shell has below the lowest energy that is counted, as in the 2s bands of N, O and F, is left out, so its count can be short.", "Energies are from the valence-band top, and states are counted down to −12 eV, or −17 for Te 5s. A shell may have gaps between its marks, so its centre is a mean and needn't be a level. Weight in a distant band can pull a mark far out, and the centre too.", "The shares of the highest filled and the lowest empty state are means over any states that are degenerate with them. Those within 0.3 eV can differ, since a flatter band nearby can outweigh that state.", "The rest of the states lies in shells that aren't named, such as most elements' outer s, or in no orbital, as between the atoms.", "These states are calculated without spin–orbit coupling, which would split Se 4p and Te 5p.", "The remaining notes are on the crystal's structure and ground state.", "The gap in r²SCAN is typically 20 to 30% too narrow, by our tests.", "With spin–orbit coupling a gap in r²SCAN is usually too narrow, so it needn't be nearer the real one than the gap without."], "values": {"filled_shells": {"Te 5s": {"electrons_per_atom": 1.7, "centre_eV": -9.29, "lower_mark_eV": -13.9, "upper_mark_eV": -0.7}, "Te 5p": {"electrons_per_atom": 1.6, "centre_eV": -6.36, "lower_mark_eV": -8.3, "upper_mark_eV": -3.3}, "Se 4p": {"electrons_per_atom": 2.1, "centre_eV": -5.93, "lower_mark_eV": -8.0, "upper_mark_eV": -2.4}, "O 2p": {"electrons_per_atom": 4.7, "centre_eV": -3.87, "lower_mark_eV": -7.3, "upper_mark_eV": -1.9}}, "shares_within_0.3_eV_of_the_valence_band_top_percent": {"O 2p": 67, "Te 5s": 21, "Se 4p": 5, "Te 5p": 1, "the rest": 5}, "shares_within_0.3_eV_of_the_conduction_band_bottom_percent": {"Te 5p": 39, "Se 4p": 30, "O 2p": 10, "the rest": 20}, "shares_of_the_highest_filled_state_percent": {"O 2p": 69, "Te 5s": 23, "Se 4p": 4, "the rest": 4}, "shares_of_the_lowest_empty_state_percent": {"Te 5p": 43, "Se 4p": 24, "O 2p": 10, "the rest": 24}}, "structure": {"cell": {"a": 4.93, "b": 8.901, "c": 7.157, "beta": 109.36}, "sites": [["Te", "2a", 0, 0, 0], ["Se", "4e", 0.3584, 0.1459, 0.6765], ["O", "4e", 0.0958, 0.0486, 0.7306], ["O", "4e", 0.2504, 0.1723, 0.1893], ["O", "4e", 0.37, 0.6478, 0.5986]], "relaxed_in": "r²SCAN", "starting_structure": "a calculated one from the Open Quantum Materials Database"}, "ground_state": {"method": "r²SCAN", "program": "our DFT code", "energy_above_hull_meV_per_atom": 72, "magnetic_order": "none"}, "run_times": {"this_property": ["Our DFT code, r²SCAN single point with density of states (18 atoms, 72 k-points, 672-point k-mesh for the density of states): 32 s on 16 vCPUs (AMD EPYC)."]}}